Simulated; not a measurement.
{"formula": "MnF4", "space_group": "Cmce", "property": "magnetic ordering temperature, exchange couplings and magnons", "method": {"name": "r²SCAN+U+rVV10 (U = 1.7 eV on Mn) fit to collinear orders' energies, with a classical Monte Carlo", "program": "The DFT code and UppASD 6.0.2", "known_error": "On oxides and fluorides with a U it was mostly too low, and came within a quarter of the measured ordering temperature for 7 of 9 in our first test but only 1 of 11 in a second, where it gave 0.1 to 2 times the measured one, and it was far too high for a ferromagnetic iodide."}, "notes": ["These values belong to the calculated collinear order, which may well not be the real one, and another order would have others.", "The couplings are from the energies of collinear orders, with the relaxed crystal held. 16 runs were made, in cells of up to 20 atoms. The k-meshes have 45 to 96 points.", "The model leaves out anisotropy, which can hold a collinear order against a small gain.", "The Curie–Weiss temperature is much rougher than an ordering temperature, and can have the wrong sign where couplings compete.", "A coupling's neighbours are the number of such pairs that an atom of its first site has, on average.", "With the same couplings, quantum spins S would have mean-field and Curie–Weiss temperatures (S + 1)/S times as large as these classical ones.", "With a U the couplings and magnons may still be too strong. Classical spins order too low, which can hide that in the temperature.", "The remaining notes are on the crystal's structure and ground state.", "In our tests on five chlorides and bromides, the gap in r²SCAN with a U was up to 1.5 eV too narrow. We have tested no fluoride, whose gap may be several eV too narrow.", "r²SCAN+U+rVV10 can choose the wrong magnetic order, or give one to a crystal that really has none."], "caution": "Some of these results are doubtful; see the notes after them.", "values": {"neel_temperature_K": null, "mean_field_temperature_K": null, "curie_weiss_temperature_K": -36, "model_keeps_the_order": false, "magnon_bandwidth_meV": null, "mean_spins_with_what_they_induce_μB": {"Mn": 3.0}, "chief_couplings": [{"pair": "Mn–Mn", "distance_Å": 3.46, "neighbours": 4, "spins": "opposed", "J_meV": -2.26}, {"pair": "Mn–Mn", "distance_Å": 4.48, "neighbours": 2, "spins": "parallel", "J_meV": -0.34}, {"pair": "Mn–Mn", "distance_Å": 5.23, "neighbours": 4, "spins": "opposed", "J_meV": 0.01}, {"pair": "Mn–Mn", "distance_Å": 5.27, "neighbours": 2, "spins": "parallel", "J_meV": -0.06}, {"pair": "Mn–Mn", "distance_Å": 5.41, "neighbours": 4, "spins": "parallel", "J_meV": -0.02}, {"pair": "Mn–Mn", "distance_Å": 6.92, "neighbours": 4, "spins": "parallel", "J_meV": 0.16}]}, "measured": ["Measured on MnF4 (amorphous): Curie-Weiss temperature -10 K (90 to 295 K, magnetic susceptibility)."], "structure": {"cell": {"a": 5.269, "b": 9.44, "c": 4.481}, "sites": [["Mn", "4a", 0, 0, 0], ["F", "8e", 0.25, 0.0749, 0.25], ["F", "8f", 0, 0.1564, 0.7977]], "relaxed_in": "r²SCAN+U+rVV10 (U = 1.7 eV on Mn)", "starting_structure": "a calculated one from the Materials Project"}, "ground_state": {"method": "r²SCAN+U+rVV10", "program": "dft", "energy_above_hull_meV_per_atom": 55, "magnetic_order": "antiferromagnetic"}, "notes_on_the_results": {"notes": ["They are fitted to E = −Σ J e·e over pairs of unit vectors, so a positive J favours parallel spins. There are 7 couplings, out to 7.0 Å, which take in those of longer bonds. Of the couplings, 1 is too small to tell from none, and taken as none. The fit has no separate term for one bond within that reach, at 7.02 Å, so its coupling is either missing or taken in by others. The fit misses the energies by 0.01 meV per spin, where those energies span 9.1 meV per spin.", "All of one atom's couplings add up to: Mn +8.75 meV. In such a sum each counts as positive where it favours this order. In the model, parallel spins lie 9.0 meV per spin above this order, with the structure held.", "Cooled in UppASD, the model ends in another collinear order, 0.13 meV per spin below this order. That gain is 2.9% of the cooled state's energy. In that state the Mn–Mn pairs at 5.23 Å that are opposed in this order have a mean cosine of +1.00, and the Mn–Mn pairs at 5.41 Å that are parallel in this order have a mean cosine of −1.00.", "In a classical Monte Carlo (UppASD) the cooled state orders at 19 K, against 35 K in mean field. Since that state isn't the collinear order that was calculated, neither of its temperatures is given as a value. In one direction its order has next to no stiffness, since its layers or chains are hardly coupled or since couplings cancel, and a lone layer or chain of such spins never quite orders. So the Monte Carlo's figure is only an estimate: the temperature at which the order spreads across the finite sample that was simulated, or across one of its layers. Whether and where the real crystal orders would depend on its anisotropy and on quantum fluctuations, which are left out.", "The remaining notes are on the crystal's structure and ground state.", "The crystal's relaxation began in space group P2_1/c with 10 atoms in the primitive cell, and ended within 0.03 Å of the higher symmetry of space group Cmce.", "The crystal lies 55 meV per atom above another structure of this formula, one from the Materials Project in space group I4_1/a."]}, "run_times": {"this_property": ["r²SCAN+U+rVV10 single point, 15 runs (spin-polarised): from 6 s (10 atoms, 96 k-points) to 18 s (20 atoms, 48 k-points) on 16 vCPUs, summing to 2.4 min.", "r²SCAN+U+rVV10 single point (10 atoms, 96 k-points, spin-polarised): 23 s on 4 vCPUs (Intel Xeon).", "UppASD, classical Heisenberg Monte Carlo temperature scan with the model's ground state (2 spins and 20 couplings per cell, supercells of some thousands of spins): 34 s on 16 vCPUs (AMD EPYC).", "Together these used 49 vCPU-minutes."]}}